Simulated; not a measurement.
{"series": "H in the O vacancy → the vacancy + H on a nearby anion, in a cell of charge +1, at the vacancy that O149 leaves in a stack of orthorhombic HfO₂(100) on amorphous Al₂O₃, and in stacks of the same bonding, by the share of Zr among Hf and Zr", "what_changes": "the share of Zr among Hf and Zr", "about": "These values are gathered from the members' own records, and the series may have further members that aren't given here. A pair of members is compared in the methods that have both. The methods disagree on it if two put it in opposite orders, each by more than any stated margin, and it's otherwise too close to tell if one is within that margin. Signs are counted likewise. A percentage is null where the mean size is within the margin. Agreement between methods doesn't show that they're right.", "quantities": [{"quantity": "the barrier from the start, in eV", "methods_and_checks": ["Plane-wave PAW DFT, with waves that fade out about a cutoff of 510 eV and end at 561, the one k-point (¼, ¼, ¼) and 0.01 eV of Gaussian smearing. A learned potential proposed each route, and r²SCAN and HSE06 each relaxed its ends and its elastic band, unless a member's note says otherwise. The other hybrids are single points on HSE06's path, and the other functionals on r²SCAN's. Each member has its own lowest route, so the partner atoms can differ, as well as what the series changes. A route has a start and an end. Each is this route's own local minimum, with the reactants or the products side by side, and their lowest form can lie well under it. Against 10 measured activation energies of H₂'s reaction with dangling bonds and of the H's loss, with zero-point terms, HSE06 was 0.35 eV off on average (16% of their size). That missed our marks, but beat predicting no change between like cases. The others' mean misses were: HISS 0.36 eV (17%), r²SCAN 0.39 eV (18%). At the Si and Ge of a channel, its barriers counted from H₂ in the gas were on average 0.33 eV too low (21%), and its energies to free an H atom 0.48 eV too high (18%). Some of the measured barriers count from H₂ dissolved in the oxide, which could move that first error by 0.1 eV (6%) either way. Those are all in Si, SiGe, SiC or SiO₂, and no other material's, passivant's or step's energy was checked."], "members": [{"member": "0%: a vacancy of O, with orthorhombic HfO₂", "note": "In r²SCAN another route's end, with the products placed otherwise, lies 0.14 eV under this one's, so the barrier from there is that much higher.", "HSE06": 2.69, "HISS": 3.0, "r²SCAN": 2.7}, {"member": "50%: a vacancy of O, with orthorhombic Hf₀.₅Zr₀.₅O₂", "note": "In r²SCAN another route's end, with the products placed otherwise, lies 0.17 eV under this one's, so the barrier from there is that much higher.", "HSE06": 2.68, "HISS": 3.0, "r²SCAN": 2.69}], "agreement": {"margin": 0.05, "all methods": {"on_each_member's_sign": {"agree": 2, "disagree": 0}, "on_each_pair's_order": {"agree": 0, "disagree": 0, "too_close_to_tell": 1}}, "HISS against HSE06": {"on_each_member's_sign": {"agree": 2, "disagree": 0}, "on_each_pair's_order": {"agree": 0, "disagree": 0, "too_close_to_tell": 1}, "mean_difference": 0.315, "mean_absolute_difference_as_percent_of_the_mean_size": 11.7, "mean_absolute_difference_in_changes_between_members_as_percent_of_their_mean_size": null}, "r²SCAN against HSE06": {"on_each_member's_sign": {"agree": 2, "disagree": 0}, "on_each_pair's_order": {"agree": 0, "disagree": 0, "too_close_to_tell": 1}, "mean_difference": 0.01, "mean_absolute_difference_as_percent_of_the_mean_size": 0.4, "mean_absolute_difference_in_changes_between_members_as_percent_of_their_mean_size": null}}}, {"quantity": "the reverse barrier, in eV", "methods_and_checks": ["Plane-wave PAW DFT, with waves that fade out about a cutoff of 510 eV and end at 561, the one k-point (¼, ¼, ¼) and 0.01 eV of Gaussian smearing. A learned potential proposed each route, and r²SCAN and HSE06 each relaxed its ends and its elastic band, unless a member's note says otherwise. The other hybrids are single points on HSE06's path, and the other functionals on r²SCAN's. Each member has its own lowest route, so the partner atoms can differ, as well as what the series changes. A route has a start and an end. Each is this route's own local minimum, with the reactants or the products side by side, and their lowest form can lie well under it. Against 10 measured activation energies of H₂'s reaction with dangling bonds and of the H's loss, with zero-point terms, HSE06 was 0.35 eV off on average (16% of their size). That missed our marks, but beat predicting no change between like cases. The others' mean misses were: HISS 0.36 eV (17%), r²SCAN 0.39 eV (18%). At the Si and Ge of a channel, its barriers counted from H₂ in the gas were on average 0.33 eV too low (21%), and its energies to free an H atom 0.48 eV too high (18%). Some of the measured barriers count from H₂ dissolved in the oxide, which could move that first error by 0.1 eV (6%) either way. Those are all in Si, SiGe, SiC or SiO₂, and no other material's, passivant's or step's energy was checked."], "members": [{"member": "0%: a vacancy of O, with orthorhombic HfO₂", "note": "In r²SCAN another route's end, with the products placed otherwise, lies 0.14 eV under this one's, so the barrier from there is that much higher.", "HSE06": 0.11, "HISS": 0.15, "r²SCAN": 0.04}, {"member": "50%: a vacancy of O, with orthorhombic Hf₀.₅Zr₀.₅O₂", "note": "In r²SCAN another route's end, with the products placed otherwise, lies 0.17 eV under this one's, so the barrier from there is that much higher.", "HSE06": 0.12, "HISS": 0.16, "r²SCAN": 0.05}], "agreement": {"margin": 0.05, "all methods": {"on_each_member's_sign": {"agree": 0, "disagree": 0, "too_close_to_tell": 2}, "on_each_pair's_order": {"agree": 0, "disagree": 0, "too_close_to_tell": 1}}, "HISS against HSE06": {"on_each_member's_sign": {"agree": 2, "disagree": 0}, "on_each_pair's_order": {"agree": 0, "disagree": 0, "too_close_to_tell": 1}, "mean_difference": 0.04, "mean_absolute_difference_as_percent_of_the_mean_size": 34.8, "mean_absolute_difference_in_changes_between_members_as_percent_of_their_mean_size": null}, "r²SCAN against HSE06": {"on_each_member's_sign": {"agree": 0, "disagree": 0, "too_close_to_tell": 2}, "on_each_pair's_order": {"agree": 0, "disagree": 0, "too_close_to_tell": 1}, "mean_difference": -0.07, "mean_absolute_difference_as_percent_of_the_mean_size": 60.9, "mean_absolute_difference_in_changes_between_members_as_percent_of_their_mean_size": null}}}, {"quantity": "the reaction energy, in eV", "methods_and_checks": ["Plane-wave PAW DFT, with waves that fade out about a cutoff of 510 eV and end at 561, the one k-point (¼, ¼, ¼) and 0.01 eV of Gaussian smearing. A learned potential proposed each route, and r²SCAN and HSE06 each relaxed its ends and its elastic band, unless a member's note says otherwise. The other hybrids are single points on HSE06's path, and the other functionals on r²SCAN's. Each member has its own lowest route, so the partner atoms can differ, as well as what the series changes. A route has a start and an end. Each is this route's own local minimum, with the reactants or the products side by side, and their lowest form can lie well under it. Against 10 measured activation energies of H₂'s reaction with dangling bonds and of the H's loss, with zero-point terms, HSE06 was 0.35 eV off on average (16% of their size). That missed our marks, but beat predicting no change between like cases. The others' mean misses were: HISS 0.36 eV (17%), r²SCAN 0.39 eV (18%). At the Si and Ge of a channel, its barriers counted from H₂ in the gas were on average 0.33 eV too low (21%), and its energies to free an H atom 0.48 eV too high (18%). Some of the measured barriers count from H₂ dissolved in the oxide, which could move that first error by 0.1 eV (6%) either way. Those are all in Si, SiGe, SiC or SiO₂, and no other material's, passivant's or step's energy was checked."], "members": [{"member": "0%: a vacancy of O, with orthorhombic HfO₂", "note": "In r²SCAN another route's end, with the products placed otherwise, lies 0.14 eV under this one's, so the barrier from there is that much higher.", "HSE06": 2.58, "HISS": 2.85, "r²SCAN": 2.66}, {"member": "50%: a vacancy of O, with orthorhombic Hf₀.₅Zr₀.₅O₂", "note": "In r²SCAN another route's end, with the products placed otherwise, lies 0.17 eV under this one's, so the barrier from there is that much higher.", "HSE06": 2.56, "HISS": 2.83, "r²SCAN": 2.65}], "agreement": {"margin": 0.05, "all methods": {"on_each_member's_sign": {"agree": 2, "disagree": 0}, "on_each_pair's_order": {"agree": 0, "disagree": 0, "too_close_to_tell": 1}}, "HISS against HSE06": {"on_each_member's_sign": {"agree": 2, "disagree": 0}, "on_each_pair's_order": {"agree": 0, "disagree": 0, "too_close_to_tell": 1}, "mean_difference": 0.27, "mean_absolute_difference_as_percent_of_the_mean_size": 10.5, "mean_absolute_difference_in_changes_between_members_as_percent_of_their_mean_size": null}, "r²SCAN against HSE06": {"on_each_member's_sign": {"agree": 2, "disagree": 0}, "on_each_pair's_order": {"agree": 0, "disagree": 0, "too_close_to_tell": 1}, "mean_difference": 0.085, "mean_absolute_difference_as_percent_of_the_mean_size": 3.3, "mean_absolute_difference_in_changes_between_members_as_percent_of_their_mean_size": null}}}]}